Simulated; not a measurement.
{"step": "N2* → 2 N*", "covered_by": "CN*, 6 in the cell, or 5.3 a nm²", "face": "Mo(110)", "about": "Part of a network of reactions for the thermal atomic layer deposition of Mo on itself. The slab was cut from the crystal at rev-vdW-DF2's lattice (a = 3.149 Å), and is 6.7 Å thick, with its lowest 50% of atoms held. In rev-vdW-DF2's tests of this slab with Cl, CO and an adatom, a finer k-mesh than the energies' moved an energy of adsorption by up to 0.03 eV (1.5%), a wider cell (where the site was the same) by 0.02 eV (0.8%), and more held layers by 0.02 eV (0.9%), where the percentages are of those energies' mean size. ", "method": "Plane-wave PAW DFT in our DFT code. rev-vdW-DF2 made the structures and vibrations, from starts that learned potentials proposed, and r²SCAN+rVV10, optB88-vdW and RPBE are single points on those structures. optB88-vdW is close kin to rev-vdW-DF2, so their agreement shows little. RPBE has no dispersion, so it binds large fragments too weakly, to the slab and to each other. A star marks what is adsorbed. Energies are electronic, with no zero-point energy unless they say so. PET-MAD ran with D3 dispersion. The slab is Mo64, with its lowest 32 atoms held, in a cell of 1.12 nm² by 22.5 Å, with a dipole correction. Its k-mesh is 2×2 shifted for structures and 3×3 for energies, which are extrapolated from a Gaussian smearing of 0.2 eV. Each energy had a search for lower electronic states. rev-vdW-DF2's also tested for a magnet, and the other methods have spin only where it found one. In a bond or a structure the slab's atoms are marked (s) and the layer's (l), and z is from the slab's highest atom under the layer alone. Atoms count as bonded within 1.22 times the sum of their covalent radii plus 0.1 Å, and hollows of different stacking aren't told apart. Wavenumbers are with the slab held still, so by the reduced mass the stretch of a bond to one of its atoms is too low, by up to about half where that atom is much the lighter. The layer is held still too, so the stretch of a heavy atom's bond to one of its light atoms can be several times too low. The layer's copies are spectators, and whatever the equation names is added to them. Every structure has that same count, which stay whole on the slab but are arranged anew, and its energy is taken against the layer alone, as its own search arranged it, which needn't be the lowest way. What is added can squeeze the spectators into the rest of a small cell, which can cost more than on a wide face at this coverage. Only a metal atom that is added, bare or in a complex, may bond to spectators, and not if one of its ligands is their like. Any other bond to one counts as another species, and so as another step. Whether such a layer would form, or last at a process's temperature, isn't tested here. Each reactant and product is at its lowest found, in a cell of its own with the whole layer.", "the_layer_alone_in_rev-vdW-DF2": {"copies_by_their_bonds": {"C to 3 Mo; N to 3 Mo": 6}}, "search": "The learned potential PET-MAD began 18 scans and 40 guesses with the bonds half made, tried tops in 112 further arrangements of the spectators, and refined the lowest. DFT tried 3 of its lowest paths, and a lower one may exist. Moves between sites, of the spectators too, are taken to be faster than the step.", "known_errors": ["Against 15 barriers of small molecules on Ru, Rh, Ir and NiAl, derived from measurements (three are those of functionals that match molecular beams, one of them RPBE), the mean absolute error was 0.41 eV (46% of the mean size) in rev-vdW-DF2, 0.50 (55%) in r²SCAN+rVV10, 0.35 (39%) in optB88-vdW and 0.16 (18%) in RPBE. On average rev-vdW-DF2 put the 7 from the gas 0.56 eV (77%) too low, the 5 splittings on the surface 0.29 eV (31%) too low and the 3 recombinations 0.28 eV (22%) too high. In rev-vdW-DF2, 29 differences between them of over 0.2 eV (0.87 on average) were 58% off, and 86% had the right sign. So rev-vdW-DF2 missed our pass mark (0.2 eV and 25%, with differences under 50% off and 85% right in sign). RPBE met it. Trends between faces are barely tested. No measured case had a halogen, a precursor or a large ligand, or was on Mo or a silicide.", "That check is of clean faces. Among spectators only two values were checked, water's binding among O on Ru and CO's barrier to burning among O on Rh (with 0.44 of a layer, against the measured 0.5), and the mean absolute error was 0.18 eV (20% of the mean size) in rev-vdW-DF2, 0.33 (37%) in r²SCAN+rVV10, 0.18 (21%) in optB88-vdW and 0.27 (30%) in RPBE. These are too few for a pass.", "A lower arrangement may exist. A fragment that is no step's reactant has seldom had such a start.", "Of 161 random states and tops on covered faces, a search twice as long from another seed found one lower by over 0.1 eV for 29 (18%), by 1.12 eV at most, and only a higher one for 25. It found one for 1 of the 2 that had none.", "In 14 random cases with no spin in the narrower cells, VASP's r²SCAN+rVV10 gave the saddles' heights over their two ends within 0.008 eV of this program's on average (1.0% of their mean size), and 0.04 eV at worst."], "outcome": "The top is a saddle that was converged on DFT's forces, with a negative curvature along its mode. DFT relaxations from its two sides gave the structures before and after it. Those could stop at 0.05 eV/Å, so either may be a shelf and no true minimum.", "top_above_the_reactants_eV": {"covered": {"rev-vdW-DF2": 0.77, "r²SCAN+rVV10": 0.89, "optB88-vdW": 0.73, "RPBE": 0.79, "range": "0.16 eV, 20% of their mean size (0.16 eV without RPBE)"}, "clean": {"rev-vdW-DF2": 0.62, "r²SCAN+rVV10": 0.69, "optB88-vdW": 0.56, "RPBE": 0.59}}, "top_above_the_free_molecule_eV": {"covered": {"rev-vdW-DF2": 0.04, "r²SCAN+rVV10": -0.02, "optB88-vdW": 0.14, "RPBE": 0.96, "range": "0.98 eV, 338% of their mean size (0.16 eV without RPBE)", "signs": "too near zero to tell"}, "clean": {"rev-vdW-DF2": -0.99, "r²SCAN+rVV10": -1.11, "optB88-vdW": -0.94, "RPBE": -0.19}}, "top_above_the_products_eV": {"covered": {"rev-vdW-DF2": 2.81, "r²SCAN+rVV10": 2.92, "optB88-vdW": 2.77, "RPBE": 2.67, "range": "0.25 eV, 9% of their mean size (0.15 eV without RPBE)"}, "clean": {"rev-vdW-DF2": 2.59, "r²SCAN+rVV10": 2.78, "optB88-vdW": 2.63, "RPBE": 2.6}}, "reaction_energy_eV": {"covered": {"rev-vdW-DF2": -2.04, "r²SCAN+rVV10": -2.04, "optB88-vdW": -2.04, "RPBE": -1.88, "range": "0.16 eV, 8% of their mean size (0.00 eV without RPBE)", "signs": "agree"}, "clean": {"rev-vdW-DF2": -1.97, "r²SCAN+rVV10": -2.1, "optB88-vdW": -2.07, "RPBE": -2.01}}, "rise_of_the_top_from_the_clean_face_eV": {"rev-vdW-DF2": 1.03, "r²SCAN+rVV10": 1.1, "optB88-vdW": 1.08, "RPBE": 1.15, "range": "0.12 eV, 11% of their mean size (0.07 eV without RPBE)", "signs": "agree"}, "rates": {"about": "By transition-state theory, at kT/h over the highest in free energy of the top and the two sides, with no tunnelling, diffusion or count of equivalent paths. Where two fragments meet, a constant is per site, and is to be multiplied by both coverages. The adsorbate's atoms vibrate harmonically on a rigid slab, with imaginary modes and those under 50 cm⁻¹ raised to that, which understates the entropy of what is loosely bound. They leave out the layer's own vibrations and the entropy of its arrangements.", "°C": [200, 300, 400], "forward": {"rev-vdW-DF2_zero_point_change_to_the_top_eV": -0.04, "rev-vdW-DF2_prefactor_over_the_top_at_300_°C_per_s": "5.7e+12", "log10_rate_constant_per_s": {"rev-vdW-DF2": [4.9, 6.3, 7.3], "r²SCAN+rVV10": [3.8, 5.4, 6.5], "optB88-vdW": [5.4, 6.7, 7.6], "RPBE": [4.8, 6.2, 7.2], "range": [1.6, 1.3, 1.1], "range_without_RPBE": [1.6, 1.3, 1.1]}}, "backward": {"rev-vdW-DF2_zero_point_change_to_the_top_eV": -0.03, "rev-vdW-DF2_prefactor_over_the_top_at_300_°C_per_s": "8.3e+12", "log10_rate_constant_per_s": {"rev-vdW-DF2": [-16.8, -11.6, -7.9], "r²SCAN+rVV10": [-18.0, -12.5, -8.7], "optB88-vdW": [-16.4, -11.2, -7.6], "RPBE": [-15.3, -10.3, -6.8], "range": [2.7, 2.2, 1.9], "range_without_RPBE": [1.6, 1.3, 1.1]}}, "from_the_gas": {"about": "Of an ideal gas that is trapped at every collision, and then either leaves or takes this step, on 15 sites a nm². It assumes a free way to where the path begins, which may be a ready hole in the layer, so the real chance may be orders of magnitude lower.", "collisions_per_site_and_s_at_10_Pa": [15000.0, 14000.0, 13000.0], "log10_chance_per_collision_if_the_way_in_is_free": {"rev-vdW-DF2": [-4.0, -3.9, -3.8], "r²SCAN+rVV10": [-3.4, -3.4, -3.3], "optB88-vdW": [-5.0, -4.7, -4.5], "RPBE": [-13.8, -12.0, -10.7], "range": [10.4, 8.6, 7.4], "range_without_RPBE": [1.6, 1.3, 1.2]}}}, "in_rev-vdW-DF2": {"apart": {"N2*": "N to 3 Mo (×2)", "N*": "N to 4 Mo"}, "along_the_path": {"before": {"eV_against_the_top_on_the_structures_mesh": -0.74, "parting_N1–N2_Å": 1.28, "bonded": "N to 3 Mo (×2)"}, "top": {"eV_against_the_top_on_the_structures_mesh": 0.0, "parting_N1–N2_Å": 1.81, "bonded": "N to 2 Mo; N to 3 Mo"}, "after": {"eV_against_the_top_on_the_structures_mesh": -2.07, "parting_N1–N2_Å": 2.71, "bonded": "N to 3 Mo (×2)"}}, "at_the_top": {"bonds_to_the_slab_Å": {"N1–Mo(s)": [1.92, 2.0], "N2–Mo(s)": [1.96, 2.0, 2.19]}, "own_bonds_Å": {"N1–N2": 1.81}, "bader_charge_e": -1.71, "bader_charges_e": {"N1": -0.78, "N2": -0.93}, "work_function_eV": {"the_layer_alone": 5.18, "with_it": 5.47}, "wavenumbers_cm-1": "552i 278 389 452 483 582", "to_the_nearest_spectators_Å": ["N1–N(l) 2.97", "N2–N(l) 3.10", "N2–C(l) 3.27"], "structure_Å": "N1 0.00 0.00 1.20; N2 -0.67 1.67 0.98; Mo(s) -1.29 -0.05 -0.23; Mo(s) 1.49 -0.04 -0.13; Mo(s) -2.10 2.49 -0.08; Mo(s) 0.65 2.56 -0.23; N(l) 2.82 -0.94 1.22; N(l) 1.04 4.23 1.30; C(l) -3.40 3.45 1.16"}}, "notes": ["In RPBE the reactant lies above the free molecule at this structure, so barriers and rates from that state mean little there."], "doubts": ["The barrier to getting through the layer from the gas has no estimate here, and may be what limits this step."], "run_times": ["a search for a fragment's layers with the learned potential PET-MAD (82 atoms): 533 s on 16 vCPUs (AMD EPYC).", "anneals by molecular dynamics, and relaxations with a learned potential, and not DFT (76 atoms): 77 s on one shared H100.", "relaxations with a learned potential, and not DFT (76 atoms): 1 s on one shared H100.", "rev-vdW-DF2 relaxation of a slab in our DFT code, 5 runs (76 atoms): 42 to 122 s each on 16 vCPUs (AMD EPYC, Intel Xeon).", "rev-vdW-DF2 single point on a slab in our DFT code, with a search for lower electronic states, 3 runs (76 to 78 atoms): 28 to 287 s each on 16 vCPUs (AMD EPYC).", "a search for a fragment's poses with the learned potential PET-MAD (66 atoms): 85 s on 16 vCPUs (AMD EPYC).", "a search for a step's saddles with the learned potential PET-MAD, 2 runs (66 to 78 atoms): 155 to 507 s each on 16 vCPUs (AMD EPYC).", "a search for a fragment's poses among spectators with the learned potential PET-MAD (78 atoms): 108 s on 16 vCPUs (AMD EPYC).", "rev-vdW-DF2 search for a saddle and its ends in our DFT code, with the learned potential PET-MAD choosing the steps (78 atoms): 1,090 s on 16 vCPUs (AMD EPYC).", "r²SCAN+rVV10 single point on a slab in our DFT code, with a search for lower electronic states, 2 runs (76 to 78 atoms): 108 to 127 s each on 16 vCPUs (AMD EPYC).", "optB88-vdW single point on a slab in our DFT code, with a search for lower electronic states, 2 runs (76 to 78 atoms): 45 to 60 s each on 16 vCPUs (AMD EPYC).", "RPBE single point on a slab in our DFT code, with a search for lower electronic states, 2 runs (76 to 78 atoms): 36 to 46 s each on 16 vCPUs (AMD EPYC).", "rev-vdW-DF2 force constants of an adsorbate by finite differences in our DFT code (78 atoms): 162 s on 16 vCPUs (AMD EPYC)."]}